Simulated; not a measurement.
{"formula": "Cs2YbBr4", "space_group": "I4/mmm", "property": "refractive index and optical absorption", "method": {"name": "r²SCAN with spin–orbit coupling, by independent particles, with the shift that would give HSE06's gap without the coupling, and without excitons, local fields or phonons", "program": "dft", "known_error": "We have no test on compounds of ytterbium, and in our tests on 54 other crystals with direct gaps over 1.2 eV, it missed the refractive index measured below the gap by 3% on average."}, "notes": ["Each transition is smeared by 0.1 eV, which limits how well an onset is placed.", "HSE06 puts ytterbium's filled 4f levels too high, so a gap that starts from them is too narrow, and far too narrow with the coupling.", "The remaining notes are on the crystal's structure and ground state.", "r²SCAN binds trivalent Yb too weakly, by about 0.6 eV for each Yb atom beyond its usual error, and divalent YbCl₂ by 0.4, in our tests against measurement.", "r²SCAN puts ytterbium's filled 4f states too high, so the real gap may be much wider than r²SCAN's.", "The ground state's two gaps alone don't show whether spin–orbit coupling has inverted the bands.", "With spin–orbit coupling a gap in r²SCAN+rVV10 is usually too narrow, unless the bands are inverted, so it needn't be nearer the real one than the gap without."], "caution": "Some of these results are doubtful; see the notes after them.", "values": {"refractive_index_at_long_wavelengths": 1.69, "electronic_permittivity": 2.86, "refractive_index_at_589_nm": 1.75, "refractive_index_at_589_nm_by_polarisation": {"across c": 1.77, "along c": 1.71}, "birefringence_at_long_wavelengths": 0.026, "birefringence_at_589_nm": 0.053, "abbe_number": null, "onset_of_direct_absorption_at_1_per_μm_eV": 2.6, "onset_above_band_gap_eV": 0.26, "onset_of_direct_absorption_at_10_per_μm_eV": 3.58, "direct_absorption_at_589_nm_per_μm": 0, "efficiency_of_an_ideal_solar_cell_0.5_μm_thick_by_direct_absorption_percent": 11.0}, "structure": {"cell": {"a": 5.609, "c": 17.882}, "sites": [["Cs", "4e", 0, 0, 0.3588], ["Yb", "2a", 0, 0, 0], ["Br", "4c", 0, 0.5, 0], ["Br", "4e", 0, 0, 0.1605]], "relaxed_in": "r²SCAN+rVV10", "starting_structure": "a calculated one from the Open Quantum Materials Database"}, "ground_state": {"method": "r²SCAN+rVV10", "program": "dft", "energy_above_hull_meV_per_atom": 8, "magnetic_order": "none"}, "notes_on_the_results": {"notes": ["The shift to HSE06's gap, of 2.03 eV, is probably set by d or f levels. It would then be false for the other transitions, and this spectrum far from the real one.", "Every transition is moved up by 2.03 eV, which without the coupling would make the least direct gap 2.86 eV, as in HSE06. The coupling narrows r²SCAN's least direct gap by 0.53 eV, to 0.31 eV, which the shift makes 2.34 eV. It narrows r²SCAN's band gap by 0.53 eV, and the same change turns the 2.86 eV in HSE06 into 2.34 eV.", "Some polarisation reaches 1 per μm at 2.58 eV, and at 3.14 eV all of them do, a spread of 0.56 eV. By axis, it is first reached at 2.58 eV across c and 3.14 eV along c.", "Up to 9 eV, the mean ε₂, smoothed by 0.1 eV, has peaks of 0.81 at 3.6 eV, 0.51 at 4.9 eV and 3.6 at 8.6 eV.", "The mean index rises by 0.0886 from 656 to 486 nm, for an Abbe number of 8.4, which doesn't count, since the crystal absorbs at or near those wavelengths.", "Sunlight (AM1.5G) offers 8.4 mA/cm² above the band gap of 2.34 eV, of which a film 500 nm thick on a mirror, with no reflection at its front, absorbs 5.9. With only the radiative loss of a perfect absorber with that gap, a film's efficiency would be 11.0%. That is as uncertain as the absorption near the edge.", "Without the coupling, by the same functional and shift, absorption would reach 1 per μm at 3.16 eV, which is 0.30 eV above its band gap of 2.86 eV; the spread between polarisations would be 0.51 eV; the index at 589 nm would be 1.71; the Abbe number would be 21.1; a film's efficiency would be 3.5%.", "The shift exceeds the unshifted direct gap with the coupling, so the strength of the absorption near the edge is uncertain. r²SCAN misplaces the f levels of Yb, so the transitions from or to them are unreliable."]}, "run_times": {"this_property": ["r²SCAN single point, 2 runs (7 atoms): 8 s (32 k-points) and 12 s (147 k-points) on 4 vCPUs (Intel Xeon).", "r²SCAN single point with band energies, 2 runs (7 atoms, 100 k-points): 11 s (bands at 3 k-points) and 27 s (bands at 58 k-points) on 4 vCPUs (Intel Xeon).", "HSE06 single point with band energies (7 atoms, 75 k-points, bands at 4 k-points): 1.7 min on 16 vCPUs (Intel Xeon).", "r²SCAN+SOC single point with band energies (7 atoms, 75 k-points, with a search for the band edges over many further k-points): 12 s on 16 vCPUs (Intel Xeon).", "r²SCAN+SOC single point with independent-particle optics (7 atoms, 147 k-points, 9,408-point k-mesh for the optics, 106 empty bands): 29 min on 32 vCPUs (Intel Xeon).", "r²SCAN single point with independent-particle optics (7 atoms, 147 k-points, 9,408-point k-mesh for the optics, 88 bands): 73 s on 16 vCPUs (Intel Xeon).", "r²SCAN single point with independent-particle optics (7 atoms, 147 k-points, 88 bands, k·p interpolation between the k-points): 80 s on 4 vCPUs (Intel Xeon).", "Together these used 17 vCPU-hours."]}}